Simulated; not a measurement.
{"material": "amorphous SiO₂/largely crystalline HfO₂ with an oxide layer of 50% Ce and 50% Ti", "family": "dipole layers between amorphous silica and largely crystalline hafnia", "design": {"dopant": "Ti", "codopant": "Ce", "share": 50}, "added_cations_1e14_per_cm2": {"Ce": 3.63, "Ti": 3.63}, "method": "Learned potentials made this structure. NEP89 quenched the two films, and PET-MAD relaxed them, and then, with every mass set to 25 u, melted the middle of the stack at 5000 K, held it at 3200 K for 4.5 ps, cooled it to 1400 K in 9 ps and then to 100 K, and relaxed it. r²SCAN at 500 eV (PAW, Γ point, dipole correction) then relaxed it for up to 12 steps, towards 0.12 eV/Å. Atoms tagged 0 stayed where the potentials put them, and those tagged 2 moved as one body. The undoped stacks' and crystalline oxides' values were calculated beforehand in the DFT code, with the same PAW files. A threshold shift is the vacuum step of a blank, which is the same stack with a layer of HfO₂, less this stack's.", "check_against_measurements": "This method missed its check: for six elements, differences between mean shifts were 0.32 V off, where 0.25 was allowed and predicting no change gives 0.44. That supports a large change's direction, and not its size. The other quantities are unchecked. No measured shift was compared for Ce. Measured with Ti alone, in other stacks: about +0.25 V for 1 nm of its oxide (Maeng et al., Applied Physics Letters 96, 082905, 2010).", "limits": "There is no silicon channel, gate metal or fixed charge, and the layer was put at the interface by hand. The potentials have no explicit long-range electrostatics. PET-MAD's energies favour large dipoles more than r²SCAN's do, so it probably exaggerates differences between layers. The slab's free faces can set its gap. The melt's height is fixed by an assumed volume for each oxide, which the added thickness mostly repeats.", "note": "This is one small glass. Its step scatters from glass to glass by 0.6 to 1.2 V, depending on the layer, so only the mean of many is a prediction. A state's shares are as the DFT code divides it among the atoms, and another division would give other shares.", "zero_of_the_shifts": "The blank only adds HfO₂ to HfO₂, which should shift nothing, yet its vacuum step lies 0.26 ± 0.05 V from that of the stack with no layer, for an unknown cause. So the zero of these shifts is unsure by about that much, and those from the blank were mostly more negative than the measured ones.", "threshold_shift_of_all_cells_V": {"mean": -0.348, "standard_error": 0.055, "cells": 124, "mean_from_the_stack_with_no_layer": -0.085}, "r2SCAN": {"vacuum_step_hafnia_less_silica_eV": -1.03, "slab_gap_eV": 1.094, "highest_filled_state_shares": {"Si": 0.0, "O": 0.96, "Hf": 0.04, "Ti": 0.0, "Ce": 0.0}, "lowest_empty_state_shares": {"Si": 0.0, "O": 0.03, "Hf": 0.0, "Ti": 0.0, "Ce": 0.97}, "threshold_shift_V": -0.443, "largest_force_left_eV_per_angstrom": 0.088, "dopants": {"Ce": {"effective_coordination_number": 5.34, "oxygen_bond_angstrom": 2.235, "share_of_its_oxygens_on_Si": 0.15, "share_of_its_oxygens_on_Hf": 0.6}, "Ti": {"effective_coordination_number": 4.65, "oxygen_bond_angstrom": 1.896, "share_of_its_oxygens_on_Si": 0.25, "share_of_its_oxygens_on_Hf": 0.5}}, "Si_O_Si_bridges": 44, "oxygens_on_one_Si": 8, "O_O_bonds": 0}, "structure_from_the_learned_potentials": {"cell_angstrom": [10.5, 10.5, 29.0], "elements": "Si Si O O O O O Si O O Si O O O Si O O O Si O O Si Si O O O O Si O O O O Si O Si O Si O Si O O O O O Si O Si Si Si O O Si Si O O O O O O Si O O O O O Si O Si Si O Si O O O O Hf O Hf Hf Hf O O O O O O Hf Hf Hf O O O Hf Hf Hf O O O O O Hf O O O O Hf Hf O O Hf O Hf O O O Hf Hf O O O Hf Hf O O Hf O Hf Hf O Hf O Hf O O O O O O O O O O O O O O O O O O O O Ti O Ti O Ti O O Ce O O O Ce Ce Ti O Ce", "tags": "000111010100000011001001000110110001111011011111100000000101101100010110222122122112112112122112112122221111222212121212121111222122111111112222111111111111111111111111", "positions_angstrom": [[7.484, 8.54, 6.11], [7.099, 0.85, 6.098], [1.597, 6.34, 5.768], [5.719, 8.939, 11.32], [8.617, 4.331, 12.403], [8.146, 9.905, 11.609], [4.735, 9.194, 8.776], [0.79, 7.43, 11.497], [6.748, 2.186, 5.232], [10.086, 0.977, 11.16], [2.865, 2.581, 6.235], [6.34, 3.605, 7.342], [8.898, 7.745, 6.156], [1.711, 3.65, 5.798], [1.023, 4.974, 6.409], [5.766, 0.5, 6.998], [3.316, 2.26, 12.345], [2.353, 7.172, 18.752], [5.43, 6.338, 5.873], [4.28, 2.982, 5.595], [3.633, 9.703, 15.798], [6.027, 9.98, 8.248], [9.657, 0.68, 7.928], [0.888, 2.826, 15.754], [5.428, 6.012, 7.488], [2.886, 7.628, 7.724], [1.308, 4.886, 8.011], [7.269, 4.224, 13.327], [3.128, 3.676, 10.202], [9.919, 5.189, 6.217], [6.728, 0.159, 9.548], [2.598, 4.715, 12.726], [6.574, 5.019, 8.125], [10.076, 2.051, 8.723], [5.82, 3.424, 5.802], [1.797, 1.411, 9.774], [6.603, 10.264, 11.12], [4.555, 7.973, 17.633], [2.443, 3.51, 11.689], [6.456, 7.503, 5.444], [4.258, 1.314, 10.065], [9.715, 5.096, 9.963], [7.07, 8.876, 7.658], [4.776, 6.523, 11.39], [6.089, 5.641, 11.083], [6.212, 4.83, 9.676], [9.022, 5.556, 11.394], [4.218, 1.06, 11.711], [9.543, 10.02, 10.711], [3.097, 2.569, 7.834], [2.08, 8.963, 5.638], [1.762, 10.338, 6.469], [2.645, 7.499, 6.12], [8.332, 1.097, 7.118], [2.472, 10.2, 7.912], [7.482, 9.965, 5.298], [10.321, 6.966, 8.168], [2.832, 8.648, 10.195], [4.007, 6.961, 5.43], [0.471, 5.8, 9.118], [3.564, 10.185, 12.261], [2.395, 1.121, 5.714], [9.43, 10.042, 9.085], [5.991, 4.528, 12.319], [0.201, 0.15, 6.798], [9.241, 6.435, 7.047], [7.943, 5.784, 7.738], [0.381, 2.018, 10.215], [3.154, 8.936, 8.646], [1.343, 6.526, 10.249], [3.125, 2.255, 9.389], [5.884, 4.93, 5.146], [5.586, 4.197, 21.838], [5.588, 7.698, 21.831], [8.114, 0.704, 22.032], [10.409, 4.138, 16.99], [8.111, 7.702, 22.029], [4.33, 0.697, 23.415], [5.437, 0.494, 19.593], [9.579, 4.2, 23.427], [2.86, 7.694, 22.022], [9.558, 7.694, 18.841], [4.49, 5.759, 19.185], [0.339, 0.71, 21.834], [9.155, 0.929, 15.439], [6.653, 7.927, 15.489], [4.331, 4.195, 23.421], [8.177, 2.682, 18.406], [6.751, 6.058, 16.279], [5.619, 2.449, 23.795], [6.399, 10.072, 17.969], [0.335, 4.197, 21.844], [9.58, 7.7, 23.416], [5.49, 9.368, 16.315], [3.062, 5.986, 17.313], [3.18, 2.443, 23.85], [2.505, 4.053, 17.688], [6.877, 5.969, 20.284], [0.371, 9.452, 23.778], [9.518, 4.343, 18.893], [1.748, 9.448, 22.311], [0.337, 7.696, 21.833], [2.864, 0.7, 22.025], [3.181, 9.445, 23.836], [6.972, 7.372, 18.208], [0.318, 0.838, 19.661], [5.633, 4.232, 19.735], [10.03, 7.83, 14.877], [8.43, 5.955, 23.849], [9.583, 0.701, 23.418], [5.59, 0.707, 21.836], [1.744, 2.447, 22.324], [1.361, 9.716, 20.078], [5.619, 9.448, 23.783], [6.978, 2.468, 20.086], [6.996, 5.95, 22.32], [2.827, 2.297, 18.501], [8.111, 4.201, 22.041], [4.453, 2.601, 19.634], [3.181, 5.95, 23.846], [5.407, 7.597, 19.568], [6.998, 9.452, 22.319], [1.654, 2.294, 20.104], [6.792, 1.939, 17.191], [8.179, 9.215, 18.64], [10.155, 2.192, 17.976], [4.328, 7.695, 23.41], [1.743, 5.945, 22.323], [8.432, 9.451, 23.847], [8.462, 6.02, 18.945], [0.37, 5.952, 23.795], [6.995, 2.451, 22.326], [4.339, 9.331, 19.952], [6.856, 9.298, 20.228], [8.873, 0.501, 19.221], [10.066, 6.542, 12.133], [6.955, 4.514, 18.193], [8.803, 6.004, 16.883], [4.04, 0.663, 18.15], [1.189, 8.602, 16.742], [8.432, 2.45, 23.854], [5.619, 5.949, 23.787], [0.371, 2.447, 23.798], [2.86, 4.196, 22.038], [4.254, 7.944, 13.561], [0.847, 3.215, 11.26], [4.852, 5.473, 16.217], [7.122, 5.379, 14.46], [5.851, 0.942, 11.976], [7.1, 2.794, 14.029], [8.904, 9.082, 16.754], [2.0, 7.696, 12.523], [4.0, 8.428, 11.675], [1.498, 0.729, 17.822], [7.582, 1.914, 15.557], [1.01, 0.096, 14.841], [0.423, 1.185, 16.155], [0.029, 8.833, 11.139], [7.583, 6.332, 11.181], [2.651, 9.178, 18.343], [6.747, 0.1, 15.156], [2.757, 6.7, 15.348], [0.846, 5.928, 16.884], [4.04, 5.893, 13.793], [8.495, 9.331, 14.656], [10.242, 7.518, 16.695], [8.642, 3.394, 16.328], [2.164, 8.803, 14.576]]}, "structure_after_r2SCAN": {"cell_angstrom": [10.5, 10.5, 29.0], "elements": "Si Si O O O O O Si O O Si O O O Si O O O Si O O Si Si O O O O Si O O O O Si O Si O Si O Si O O O O O Si O Si Si Si O O Si Si O O O O O O Si O O O O O Si O Si Si O Si O O O O Hf O Hf Hf Hf O O O O O O Hf Hf Hf O O O Hf Hf Hf O O O O O Hf O O O O Hf Hf O O Hf O Hf O O O Hf Hf O O O Hf Hf O O Hf O Hf Hf O Hf O Hf O O O O O O O O O O O O O O O O O O O O Ti O Ti O Ti O O Ce O O O Ce Ce Ti O Ce", "tags": "000111010100000011001001000110110001111011011111100000000101101100010110222122122112112112122112112122221111222212121212121111222122111111112222111111111111111111111111", "positions_angstrom": [[7.484, 8.54, 6.11], [7.099, 0.85, 6.098], [1.597, 6.34, 5.768], [5.796, 8.956, 11.246], [8.633, 4.232, 12.21], [8.177, 9.933, 11.577], [4.735, 9.194, 8.776], [0.831, 7.388, 11.488], [6.748, 2.186, 5.232], [10.138, 0.945, 11.154], [2.865, 2.581, 6.235], [6.34, 3.605, 7.342], [8.898, 7.745, 6.156], [1.711, 3.65, 5.798], [1.023, 4.974, 6.409], [5.766, 0.5, 6.998], [3.324, 2.244, 12.333], [2.607, 7.345, 18.523], [5.43, 6.338, 5.873], [4.28, 2.982, 5.595], [3.873, 9.835, 15.55], [6.027, 9.98, 8.248], [9.657, 0.68, 7.928], [1.035, 3.05, 15.37], [5.428, 6.012, 7.488], [2.886, 7.628, 7.724], [1.308, 4.886, 8.011], [7.348, 4.215, 13.213], [3.143, 3.659, 10.196], [9.919, 5.189, 6.217], [6.748, 0.197, 9.516], [2.613, 4.718, 12.683], [6.574, 5.019, 8.125], [10.076, 2.051, 8.723], [5.82, 3.424, 5.802], [1.805, 1.402, 9.763], [6.638, 10.306, 11.084], [4.795, 8.012, 17.302], [2.449, 3.494, 11.676], [6.456, 7.503, 5.444], [4.261, 1.29, 10.046], [9.738, 5.076, 9.899], [7.07, 8.876, 7.658], [4.816, 6.552, 11.239], [6.145, 5.671, 11.035], [6.258, 4.802, 9.676], [9.06, 5.526, 11.322], [4.226, 1.049, 11.689], [9.587, 9.999, 10.691], [3.097, 2.569, 7.834], [2.08, 8.963, 5.638], [1.762, 10.338, 6.469], [2.645, 7.499, 6.12], [8.332, 1.097, 7.118], [2.472, 10.2, 7.912], [7.482, 9.965, 5.298], [10.321, 6.966, 8.168], [2.8, 8.673, 10.182], [4.007, 6.961, 5.43], [0.487, 5.801, 9.094], [3.587, 10.163, 12.231], [2.395, 1.121, 5.714], [9.458, 10.02, 9.075], [6.015, 4.618, 12.312], [0.201, 0.15, 6.798], [9.241, 6.435, 7.047], [7.943, 5.784, 7.738], [0.393, 2.014, 10.203], [3.154, 8.936, 8.646], [1.368, 6.522, 10.215], [3.132, 2.244, 9.381], [5.884, 4.93, 5.146], [5.846, 4.342, 21.501], [5.848, 7.843, 21.495], [8.373, 0.849, 21.696], [10.598, 4.318, 16.669], [8.37, 7.847, 21.692], [4.589, 0.842, 23.079], [5.719, 0.661, 19.228], [9.839, 4.345, 23.091], [3.119, 7.84, 21.686], [9.811, 7.834, 18.523], [4.746, 5.883, 18.872], [0.598, 0.856, 21.497], [9.376, 0.98, 15.168], [6.882, 7.941, 15.154], [4.59, 4.341, 23.084], [8.449, 2.788, 18.104], [6.966, 6.105, 16.067], [5.879, 2.595, 23.458], [6.606, 10.079, 17.627], [0.595, 4.343, 21.508], [9.839, 7.846, 23.08], [5.725, 9.378, 15.98], [3.308, 6.129, 17.122], [3.44, 2.588, 23.513], [2.752, 4.179, 17.347], [7.133, 6.102, 19.95], [0.631, 9.597, 23.442], [9.742, 4.466, 18.592], [2.007, 9.593, 21.974], [0.597, 7.842, 21.497], [3.123, 0.846, 21.688], [3.44, 9.591, 23.5], [7.242, 7.475, 17.884], [0.588, 0.986, 19.342], [5.888, 4.359, 19.42], [10.325, 7.999, 14.56], [8.689, 6.101, 23.512], [9.842, 0.847, 23.082], [5.85, 0.853, 21.499], [2.003, 2.593, 21.987], [1.621, 9.872, 19.738], [5.879, 9.594, 23.446], [7.233, 2.608, 19.767], [7.255, 6.095, 21.984], [3.084, 2.444, 18.177], [8.371, 4.346, 21.704], [4.707, 2.75, 19.308], [3.441, 6.096, 23.51], [5.672, 7.745, 19.251], [7.258, 9.597, 21.983], [1.909, 2.445, 19.774], [7.022, 1.942, 16.995], [8.429, 9.342, 18.312], [10.435, 2.378, 17.638], [4.588, 7.84, 23.074], [2.003, 6.09, 21.986], [8.692, 9.596, 23.51], [8.729, 6.157, 18.647], [0.63, 6.098, 23.458], [7.255, 2.597, 21.989], [4.627, 9.483, 19.6], [7.142, 9.438, 19.893], [9.141, 0.643, 18.836], [10.121, 6.462, 12.104], [7.194, 4.646, 17.854], [9.077, 6.08, 16.577], [4.299, 0.819, 17.831], [1.374, 8.799, 16.476], [8.691, 2.595, 23.518], [5.879, 6.094, 23.451], [0.631, 2.592, 23.461], [3.12, 4.342, 21.702], [4.379, 7.99, 13.398], [0.856, 3.208, 11.243], [5.046, 5.541, 15.875], [7.438, 5.376, 14.315], [5.864, 0.953, 11.95], [7.095, 2.788, 13.879], [9.072, 9.116, 16.411], [2.083, 7.642, 12.462], [4.092, 8.393, 11.546], [1.754, 0.9, 17.494], [7.78, 1.943, 15.346], [1.306, 0.343, 14.541], [0.642, 1.402, 15.836], [0.028, 8.799, 11.194], [7.639, 6.359, 11.146], [2.921, 9.349, 18.021], [6.988, 0.12, 14.861], [2.93, 6.851, 15.198], [1.077, 6.092, 16.706], [4.081, 5.912, 13.711], [8.699, 9.37, 14.34], [10.501, 7.652, 16.415], [8.811, 3.441, 16.047], [2.374, 9.02, 14.308]]}, "run_times": ["melt and quench of 2 cells with the learned potential PET-MAD, 64 runs (168 atoms): 2,435 to 5,540 s each on 4 vCPUs (AMD EPYC, Intel Xeon).", "r²SCAN relaxation, 128 runs (168 atoms): 388 to 6,854 s each on 16 vCPUs (AMD EPYC, Intel Xeon).", "HSE06 single point, 3 runs (168 atoms): 588 to 840 s each on 16 vCPUs (AMD EPYC)."]}